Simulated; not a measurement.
{"formula": "Na2Pb(CO3)2", "space_group": "R-3", "property": "spin–orbit splittings at the band edges", "method": {"name": "r²SCAN with spin–orbit coupling", "program": "dft", "known_error": "In our tests on 11 semiconductors with no atom heavier than tellurium, r²SCAN's split-off energies were typically 5% under the measured ones (in Carrier and Wei, arXiv:cond-mat/0403409), while its gaps are usually too narrow, and its spin splittings have had only one test against measurement (Sakano et al., arXiv:1205.3005)."}, "notes": ["The bands, and so the gap, were made self-consistent with spin–orbit coupling, with no atom moved.", "The crystal has an inversion, which with time reversal keeps every level twofold, so no band's spins are split.", "Coordinates of k are in the reciprocal axes of the conventional cell.", "The remaining notes are on the crystal's structure and ground state.", "The gap in r²SCAN is typically 20 to 30% too narrow, by our tests.", "With spin–orbit coupling a gap in r²SCAN is usually too narrow, so it needn't be nearer the real one than the gap without."], "structure": {"cell": {"a": 5.106, "c": 18.986}, "sites": [["Na", "6c", 0, 0, 0.1825], ["Pb", "3a", 0, 0, 0], ["C", "6c", 0, 0, 0.4241], ["O", "18f", 0.0245, 0.264, 0.5755]], "relaxed_in": "r²SCAN", "starting_structure": "a calculated one, made by putting other elements into a structure from the Materials Project or the Crystallography Open Database and relaxing it with the learned potential PET-OMat"}, "values": {"r²SCAN_gap_without_the_coupling_eV": 3.82, "r²SCAN_gap_with_the_coupling_eV": 3.49, "valence_top_at": "near k = (0, 0.46, 0.92)", "conduction_bottom_at": "zone-boundary point k = (0.5, 0, 0.5)", "valence_spin_splitting_meV": 0, "valence_spin_splitting_coefficient_α_eV_Å": 0, "conduction_spin_splitting_meV": 0, "conduction_spin_splitting_coefficient_α_eV_Å": 0}, "ground_state": {"method": "r²SCAN", "program": "dft", "energy_above_hull_meV_per_atom": 27, "magnetic_order": "none"}, "notes_on_the_results": {"notes": ["Without the coupling, neither edge is a threefold level that lies clear of the other bands, so no split-off energy is given."]}, "run_times": {"this_property": ["r²SCAN+SOC single point with band energies (11 atoms, 81 k-points, with a search for the band edges over many further k-points): 12 s on 16 vCPUs (Intel Xeon)."]}}